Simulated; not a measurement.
{"formula": "C13H11BrO2S", "space_group": "P-1", "property": "Bader charges", "method": {"name": "r²SCAN+rVV10, with Bader's analysis of the density", "program": "our DFT code", "known_error": "In our tests on over 100 crystals, our DFT code's and VASP's mean charges of an element differed by 0.01 e in the median, and by about 0.3 e at most, in perchlorates, where our DFT code's match a calculation with all the electrons."}, "notes": ["Sites are numbered by element in the order of the structure's list, and are given only where an element's atoms differ by 0.05 e or more.", "A Bader charge is not an oxidation state: in a salt it's usually smaller, and in an alloy it also counts how the atoms share the space.", "Our own script averages the atoms' charges, and gives any maximum of the density on a bond between two like atoms of a non-metal or metalloid to those atoms.", "The remaining notes are on the crystal's structure and ground state.", "In a crystal of molecules, the gap in r²SCAN+rVV10 was typically 35 to 45% narrower than by G₀W₀ in our tests."], "structure": {"cell": {"a": 6.518, "b": 9.44, "c": 10.713, "alpha": 69.14, "beta": 76.58, "gamma": 73.04}, "sites": [["C", "2i", 0.0203, 0.3782, 0.394], ["C", "2i", 0.0368, 0.1333, 0.568], ["C", "2i", 0.143, 0.242, 0.4707], ["C", "2i", 0.1876, 0.8369, 0.4144], ["C", "2i", 0.2047, 0.5917, 0.5902], ["C", "2i", 0.2366, 0.7323, 0.8254], ["C", "2i", 0.2617, 0.8824, 0.0892], ["C", "2i", 0.3092, 0.701, 0.4934], ["C", "2i", 0.3101, 0.2818, 0.9458], ["C", "2i", 0.33, 0.8033, -0.0067], ["C", "2i", 0.3748, 0.2034, 0.8503], ["C", "2i", 0.4098, 0.8765, 0.1657], ["C", "2i", 0.4551, 0.2798, 0.024], ["H", "2i", 0.1322, 0.027, 0.6285], ["H", "2i", 0.0891, 0.7525, 0.7843], ["H", "2i", 0.0953, 0.9482, 0.1011], ["H", "2i", 0.1425, 0.3441, 0.961], ["H", "2i", 0.2964, 0.4855, 0.6534], ["H", "2i", 0.2962, 0.6073, 0.8728], ["H", "2i", 0.3181, 0.2164, 0.4557], ["H", "2i", 0.2624, 0.2013, 0.7909], ["H", "2i", 0.36, 0.7786, 0.7451], ["H", "2i", 0.3996, 0.3407, 0.0985], ["H", "2i", 0.4843, 0.6807, 0.479], ["O", "2i", 0.1762, 0.8138, 0.9226], ["O", "2i", 0.4838, 0.0238, 0.6617], ["S", "2i", 0.3188, 0.9803, 0.2879], ["Br", "2i", 0.1635, 0.5294, 0.2632]], "relaxed_in": "r²SCAN+rVV10", "starting_structure": "a measured one from the Crystallography Open Database"}, "values": {"mean_charges_e": {"C": 0.03, "H": 0.08, "O": -1.25, "S": 1.37, "Br": -0.08}, "charges_of_unlike_sites_e": {"C1": -0.13, "C2": -0.01, "C3": 0.02, "C4": -0.19, "C5": 0.01, "C6": 0.43, "C7": 0.0, "C8": -0.01, "C9": -0.02, "C10": 0.53, "C11": -0.02, "C12": -0.21, "C13": -0.04, "H1": 0.11, "H2": 0.05, "H3": 0.1, "H4": 0.06, "H5": 0.08, "H6": 0.04, "H7": 0.11, "H8": 0.09, "H9": 0.06, "H10": 0.07, "H11": 0.08, "O1": -1.16, "O2": -1.33}, "mean_basin_volumes_Å3": {"C": 10.5, "H": 6.4, "O": 16.0, "S": 15.9, "Br": 35.7}}, "ground_state": {"method": "r²SCAN+rVV10", "program": "our DFT code", "energy_above_hull_meV_per_atom": 250, "magnetic_order": "none"}, "notes_on_the_results": {"notes": ["The remaining notes are on the crystal's structure and ground state.", "Its volume ends 6% smaller than in the measured structure from which it began. The calculation leaves out thermal and zero-point expansion."]}, "run_times": {"this_property": ["Our DFT code, r²SCAN+rVV10 single point with Bader charges (56 atoms, 72 k-points): 21 s on 16 vCPUs (AMD EPYC)."]}}